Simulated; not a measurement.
{"material": "amorphous SiO₂/largely crystalline HfO₂ with an oxide layer of 75% Ti and 25% Mo", "family": "dipole layers between amorphous silica and largely crystalline hafnia", "design": {"dopant": "Ti", "codopant": "Mo", "share": 25}, "added_cations_1e14_per_cm2": {"Mo": 1.81, "Ti": 5.44}, "method": "Learned potentials made this structure. NEP89 quenched the two films, and PET-MAD relaxed them, and then, with every mass set to 25 u, melted the middle of the stack at 5000 K, held it at 3200 K for 4.5 ps, cooled it to 1400 K in 9 ps and then to 100 K, and relaxed it. r²SCAN at 500 eV (PAW, Γ point, dipole correction) then relaxed it for up to 12 steps, towards 0.12 eV/Å. Atoms tagged 0 stayed where the potentials put them, and those tagged 2 moved as one body. The undoped stacks' and crystalline oxides' values were calculated beforehand in the DFT code, with the same PAW files. A threshold shift is the vacuum step of a blank, which is the same stack with a layer of HfO₂, less this stack's.", "check_against_measurements": "This method missed its check: for six elements, differences between mean shifts were 0.32 V off, where 0.25 was allowed and predicting no change gives 0.44. That supports a large change's direction, and not its size. The other quantities are unchecked. No measured shift was compared for Mo. Measured with Ti alone, in other stacks: about +0.25 V for 1 nm of its oxide (Maeng et al., Applied Physics Letters 96, 082905, 2010).", "limits": "There is no silicon channel, gate metal or fixed charge, and the layer was put at the interface by hand. The potentials have no explicit long-range electrostatics. PET-MAD's energies favour large dipoles more than r²SCAN's do, so it probably exaggerates differences between layers. The slab's free faces can set its gap. The melt's height is fixed by an assumed volume for each oxide, which the added thickness mostly repeats.", "note": "This is one small glass. Its step scatters from glass to glass by 0.6 to 1.2 V, depending on the layer, so only the mean of many is a prediction. A state's shares are as the DFT code divides it among the atoms, and another division would give other shares.", "zero_of_the_shifts": "The blank only adds HfO₂ to HfO₂, which should shift nothing, yet its vacuum step lies 0.26 ± 0.05 V from that of the stack with no layer, for an unknown cause. So the zero of these shifts is unsure by about that much, and those from the blank were mostly more negative than the measured ones. This layer's mean shift is negative from the blank and positive from the stack with no layer, so the calculation doesn't show which way it moves a threshold.", "threshold_shift_of_all_cells_V": {"mean": -0.128, "standard_error": 0.061, "cells": 125, "mean_from_the_stack_with_no_layer": 0.131}, "r2SCAN": {"vacuum_step_hafnia_less_silica_eV": -1.338, "slab_gap_eV": 1.756, "highest_filled_state_shares": {"O": 0.94, "Si": 0.0, "Hf": 0.06, "Ti": 0.0, "Mo": 0.0}, "lowest_empty_state_shares": {"O": 0.34, "Si": 0.0, "Hf": 0.01, "Ti": 0.1, "Mo": 0.56}, "threshold_shift_V": -0.163, "largest_force_left_eV_per_angstrom": 0.083, "dopants": {"Mo": {"effective_coordination_number": 4.24, "oxygen_bond_angstrom": 1.808, "share_of_its_oxygens_on_Si": 0.2, "share_of_its_oxygens_on_Hf": 0.5}, "Ti": {"effective_coordination_number": 4.28, "oxygen_bond_angstrom": 1.856, "share_of_its_oxygens_on_Si": 0.33, "share_of_its_oxygens_on_Hf": 0.54}}, "Si_O_Si_bridges": 42, "oxygens_on_one_Si": 12, "O_O_bonds": 0}, "structure_from_the_learned_potentials": {"cell_angstrom": [10.5, 10.5, 29.0], "elements": "O Si O O O O Si O O O Si O O O Si O O Si O Si O Si O O O Si O Si Si O Si Si O O O O Si O O O O O Si O O O O O Si Si Si Si O O O O O O O O Si O O Si Si Si O O Si O Si O O Hf O Hf Hf Hf Hf O Hf O Hf Hf O O Hf O Hf O Hf O Hf O O Hf O O O Hf O Hf O O O O O O O O O O Hf O O O O O O O O O O O Hf Hf Hf O Hf O O Hf O O O O Hf O Hf O Hf O O O O O O Ti O O O Ti O Ti O Mo O Mo O O O O O Ti Ti O O Ti O O", "tags": "01010000100110100100010101110100001000111101111011010101101111101001001111221122122112121211222211111221222112212122211112221221111212111222212111111111111111111111111111", "positions_angstrom": [[2.121, 7.28, 5.037], [6.641, 9.39, 9.554], [10.264, 1.556, 7.772], [4.206, 9.751, 20.31], [2.691, 8.242, 7.526], [8.355, 8.876, 6.591], [4.831, 10.38, 5.921], [0.05, 10.174, 5.811], [6.668, 10.04, 13.139], [6.27, 8.581, 8.159], [0.687, 0.964, 6.548], [1.928, 9.428, 10.333], [1.221, 2.523, 9.839], [10.127, 7.461, 5.408], [1.306, 8.044, 10.892], [0.096, 8.623, 7.824], [5.405, 4.219, 6.187], [5.716, 4.666, 9.706], [1.073, 3.748, 7.377], [0.381, 2.865, 8.531], [3.674, 9.359, 5.342], [8.566, 4.037, 10.197], [3.021, 3.514, 5.514], [8.082, 9.27, 10.329], [0.8, 4.905, 5.053], [5.814, 4.793, 14.132], [6.908, 5.283, 13.092], [6.791, 1.143, 13.268], [0.868, 6.426, 5.621], [5.637, 3.038, 9.686], [1.425, 3.586, 5.801], [3.498, 0.993, 8.143], [4.831, 1.484, 5.446], [4.603, 10.494, 7.513], [6.465, 0.523, 9.485], [6.742, 6.724, 6.43], [9.913, 8.779, 6.362], [4.023, 2.496, 7.745], [3.462, 0.852, 9.74], [2.93, 3.305, 11.533], [9.278, 9.39, 12.951], [9.325, 5.9, 13.833], [6.857, 8.356, 6.673], [4.765, 5.113, 10.955], [1.944, 7.822, 12.35], [9.714, 3.892, 9.086], [7.306, 4.976, 9.789], [1.055, 6.288, 7.239], [3.868, 4.436, 12.136], [8.334, 5.845, 12.586], [1.317, 7.613, 8.129], [8.869, 8.597, 11.602], [0.813, 2.128, 5.398], [10.219, 8.038, 10.951], [2.126, 0.716, 7.291], [1.772, 1.014, 11.847], [0.884, 9.964, 16.304], [6.137, 9.443, 5.677], [8.068, 2.5, 10.434], [1.582, 7.059, 9.63], [2.796, 0.089, 11.005], [9.03, 4.788, 11.561], [4.831, 3.83, 13.303], [5.452, 5.758, 6.8], [6.564, 1.888, 10.35], [3.242, 7.932, 6.009], [4.287, 6.706, 6.193], [5.575, 8.727, 10.575], [4.372, 2.923, 6.202], [5.309, 5.519, 8.407], [1.527, 2.544, 11.424], [7.966, 7.294, 11.987], [7.864, 4.543, 20.27], [6.098, 3.536, 19.815], [2.59, 3.328, 21.942], [4.34, 4.742, 22.428], [1.482, 7.929, 16.687], [9.431, 3.337, 19.766], [4.34, 9.989, 22.441], [6.094, 5.854, 22.148], [6.051, 8.242, 19.74], [9.588, 3.324, 21.946], [0.84, 4.74, 22.428], [2.692, 8.116, 19.92], [4.662, 2.074, 19.65], [2.589, 0.602, 22.145], [9.563, 8.145, 19.822], [4.338, 8.616, 23.913], [0.799, 0.186, 18.465], [7.836, 3.367, 23.901], [6.002, 5.84, 16.903], [1.111, 5.595, 16.297], [9.59, 2.074, 23.53], [2.589, 8.576, 21.958], [4.336, 3.37, 23.899], [0.841, 9.988, 22.441], [7.912, 9.783, 20.351], [7.437, 1.672, 16.977], [9.883, 1.506, 19.08], [2.807, 3.214, 19.849], [7.81, 7.29, 19.781], [7.842, 4.74, 22.431], [0.839, 6.174, 23.959], [10.273, 7.005, 18.002], [4.34, 0.931, 23.958], [6.087, 3.33, 21.944], [6.087, 8.577, 21.958], [0.855, 4.255, 20.255], [10.296, 7.823, 15.438], [0.84, 0.93, 23.96], [0.842, 3.368, 23.899], [9.528, 9.557, 18.323], [2.59, 7.321, 23.537], [4.324, 4.492, 20.3], [7.845, 6.174, 23.962], [9.59, 0.597, 22.15], [6.092, 0.602, 22.148], [2.602, 9.411, 18.144], [3.154, 0.323, 15.036], [5.92, 3.942, 17.759], [2.332, 1.337, 19.285], [9.591, 5.852, 22.144], [9.588, 8.574, 21.956], [4.34, 6.175, 23.957], [7.987, 0.37, 18.713], [7.838, 9.988, 22.443], [6.09, 2.078, 23.528], [0.858, 9.609, 20.231], [4.159, 0.378, 18.709], [7.57, 2.137, 19.61], [0.84, 6.938, 20.249], [2.591, 2.078, 23.527], [10.133, 4.243, 18.014], [2.588, 5.854, 22.143], [4.382, 7.249, 20.254], [0.375, 3.076, 12.428], [9.614, 5.934, 15.755], [7.84, 0.929, 23.963], [9.591, 7.32, 23.537], [0.84, 8.615, 23.913], [6.092, 7.323, 23.539], [6.073, 10.091, 18.484], [7.835, 8.614, 23.915], [5.618, 7.354, 17.967], [2.064, 2.892, 15.143], [1.149, 1.796, 17.085], [4.762, 7.665, 13.134], [9.842, 2.62, 13.845], [0.209, 0.963, 14.28], [5.086, 5.87, 15.098], [2.383, 6.839, 18.248], [3.105, 7.131, 13.568], [2.259, 4.114, 18.106], [9.765, 9.58, 14.775], [8.22, 1.914, 13.468], [1.727, 1.141, 15.392], [9.961, 3.695, 15.31], [6.049, 2.373, 16.267], [4.587, 1.679, 16.96], [3.878, 10.168, 12.115], [8.484, 10.094, 15.653], [2.706, 7.697, 15.234], [7.846, 6.103, 16.509], [1.067, 3.792, 16.715], [5.323, 9.126, 12.295], [6.107, 1.682, 11.9], [2.93, 5.447, 12.965], [0.946, 5.772, 18.784], [6.575, 3.891, 15.287], [5.944, 1.494, 14.654]]}, "structure_after_r2SCAN": {"cell_angstrom": [10.5, 10.5, 29.0], "elements": "O Si O O O O Si O O O Si O O O Si O O Si O Si O Si O O O Si O Si Si O Si Si O O O O Si O O O O O Si O O O O O Si Si Si Si O O O O O O O O Si O O Si Si Si O O Si O Si O O Hf O Hf Hf Hf Hf O Hf O Hf Hf O O Hf O Hf O Hf O Hf O O Hf O O O Hf O Hf O O O O O O O O O O Hf O O O O O O O O O O O Hf Hf Hf O Hf O O Hf O O O O Hf O Hf O Hf O O O O O O Ti O O O Ti O Ti O Mo O Mo O O O O O Ti Ti O O Ti O O", "tags": "01010000100110100100010101110100001000111101111011010101101111101001001111221122122112121211222211111221222112212122211112221221111212111222212111111111111111111111111111", "positions_angstrom": [[2.121, 7.28, 5.037], [6.619, 9.358, 9.57], [10.264, 1.556, 7.772], [4.354, 9.225, 20.149], [2.691, 8.242, 7.526], [8.355, 8.876, 6.591], [4.831, 10.38, 5.921], [0.05, 10.174, 5.811], [6.651, 9.858, 13.035], [6.27, 8.581, 8.159], [0.687, 0.964, 6.548], [1.62, 9.588, 10.464], [1.1, 2.358, 9.857], [10.127, 7.461, 5.408], [1.153, 8.106, 10.926], [0.096, 8.623, 7.824], [5.405, 4.219, 6.187], [5.727, 4.656, 9.696], [1.073, 3.748, 7.377], [0.381, 2.865, 8.531], [3.674, 9.359, 5.342], [8.587, 4.03, 10.168], [3.021, 3.514, 5.514], [7.972, 9.164, 10.488], [0.8, 4.905, 5.053], [5.797, 4.524, 13.998], [6.93, 4.851, 12.924], [6.732, 0.96, 13.191], [0.868, 6.426, 5.621], [5.645, 3.021, 9.688], [1.425, 3.586, 5.801], [3.498, 0.993, 8.143], [4.831, 1.484, 5.446], [4.603, 10.494, 7.513], [6.535, 0.496, 9.454], [6.742, 6.724, 6.43], [9.913, 8.779, 6.362], [4.023, 2.496, 7.745], [3.442, 0.778, 9.733], [2.764, 3.508, 11.282], [9.182, 9.101, 13.152], [9.204, 5.62, 13.912], [6.857, 8.356, 6.673], [4.774, 5.137, 10.927], [1.821, 7.869, 12.367], [9.718, 3.9, 9.042], [7.317, 4.956, 9.769], [1.055, 6.288, 7.239], [3.793, 4.456, 12.03], [8.306, 5.634, 12.6], [1.317, 7.613, 8.129], [8.741, 8.419, 11.742], [0.813, 2.128, 5.398], [10.081, 7.908, 11.02], [2.126, 0.716, 7.291], [1.996, 1.151, 11.975], [0.944, 9.561, 16.157], [6.137, 9.443, 5.677], [8.08, 2.5, 10.44], [1.565, 7.174, 9.662], [2.747, 0.086, 11.025], [9.128, 4.795, 11.482], [4.677, 3.71, 13.174], [5.452, 5.758, 6.8], [6.588, 1.865, 10.322], [3.242, 7.932, 6.009], [4.287, 6.706, 6.193], [5.456, 8.693, 10.47], [4.372, 2.923, 6.202], [5.309, 5.519, 8.407], [1.486, 2.562, 11.409], [7.847, 7.105, 12.103], [7.995, 3.984, 20.126], [6.238, 2.976, 19.676], [2.729, 2.77, 21.792], [4.48, 4.184, 22.278], [1.536, 7.51, 16.64], [9.548, 2.795, 19.608], [4.479, 9.431, 22.291], [6.234, 5.296, 21.997], [6.193, 7.77, 19.592], [9.728, 2.766, 21.796], [0.979, 4.181, 22.278], [2.848, 7.611, 19.781], [4.795, 1.54, 19.515], [2.729, 0.044, 21.995], [9.657, 7.634, 19.702], [4.478, 8.057, 23.763], [0.947, -0.284, 18.367], [7.976, 2.808, 23.75], [6.039, 5.408, 16.778], [1.208, 5.162, 16.165], [9.73, 1.515, 23.379], [2.729, 8.018, 21.808], [4.476, 2.812, 23.748], [0.98, 9.429, 22.291], [8.061, 9.276, 20.11], [7.382, 1.315, 16.81], [9.984, 0.988, 18.868], [2.944, 2.71, 19.706], [7.919, 6.763, 19.658], [7.981, 4.182, 22.281], [0.979, 5.616, 23.808], [10.344, 6.444, 17.907], [4.48, 0.373, 23.808], [6.227, 2.771, 21.794], [6.227, 8.019, 21.808], [0.993, 3.71, 20.122], [10.277, 7.452, 15.48], [0.98, 0.371, 23.809], [0.982, 2.81, 23.748], [9.764, 8.993, 18.202], [2.73, 6.762, 23.387], [4.466, 3.955, 20.163], [7.985, 5.615, 23.811], [9.729, 0.038, 22.0], [6.232, 0.044, 21.997], [2.696, 8.923, 17.992], [3.142, -0.115, 14.833], [5.883, 3.488, 17.643], [2.463, 0.838, 19.18], [9.731, 5.294, 21.993], [9.728, 8.015, 21.806], [4.48, 5.617, 23.807], [8.141, -0.18, 18.353], [7.978, 9.429, 22.293], [6.23, 1.519, 23.378], [1.018, 9.11, 20.116], [4.295, -0.126, 18.549], [7.694, 1.606, 19.327], [0.969, 6.422, 20.148], [2.73, 1.52, 23.377], [10.273, 3.754, 17.899], [2.728, 5.296, 21.992], [4.524, 6.736, 20.099], [0.285, 2.938, 12.425], [9.66, 5.498, 15.802], [7.98, 0.37, 23.813], [9.731, 6.762, 23.387], [0.98, 8.057, 23.763], [6.231, 6.765, 23.388], [6.193, 9.612, 18.297], [7.975, 8.056, 23.764], [5.718, 6.944, 17.816], [2.098, 2.511, 14.962], [1.313, 1.358, 16.952], [4.738, 7.478, 13.012], [9.838, 2.278, 13.828], [0.145, 0.596, 14.249], [5.251, 5.704, 14.952], [2.473, 6.363, 18.12], [3.045, 7.101, 13.465], [2.402, 3.654, 17.969], [9.75, 9.22, 14.964], [8.181, 1.65, 13.457], [1.76, 0.761, 15.228], [9.972, 3.321, 15.283], [5.964, 2.029, 16.19], [4.534, 1.224, 16.851], [3.8, 9.977, 12.072], [8.571, 9.75, 16.062], [2.773, 7.4, 15.212], [7.924, 5.521, 16.615], [1.203, 3.37, 16.593], [5.266, 8.971, 12.216], [6.09, 1.572, 11.841], [2.852, 5.434, 12.892], [1.065, 5.276, 18.7], [6.438, 3.578, 15.181], [5.807, 1.248, 14.513]]}, "run_times": ["melt and quench of 2 cells with the learned potential PET-MAD, 64 runs (170 atoms): 2,052 to 5,872 s each on 4 vCPUs (AMD EPYC, Intel Xeon).", "r²SCAN relaxation, 127 runs (170 atoms): 117 to 719 s each on 16 vCPUs (AMD EPYC, Intel Xeon).", "HSE06 single point, 4 runs (170 atoms): 478 to 1,026 s each on 16 vCPUs (AMD EPYC, Intel Xeon)."]}